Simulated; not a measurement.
{"formula": "C10H20MnO12", "space_group": "P-1", "property": "magnetic ordering temperature, exchange couplings and magnons", "method": {"name": "r²SCAN+U+rVV10 (U = 1.7 eV on Mn) fit to collinear orders' energies, with a classical Monte Carlo", "program": "The DFT code and UppASD 6.0.2", "known_error": "On oxides and fluorides with a U it was mostly too low, and came within a quarter of the measured ordering temperature for 7 of 9 in our first test but only 1 of 11 in a second, where it gave 0.1 to 2 times the measured one, and it was far too high for a ferromagnetic iodide."}, "notes": ["These values belong to the calculated collinear order, which may well not be the real one, and another order would have others.", "The couplings are from the energies of collinear orders, with the relaxed crystal held. 14 runs were made, in cells of up to 86 atoms. The k-meshes have 16 to 20 points.", "The model leaves out anisotropy, which can hold a collinear order against a small gain.", "The Curie–Weiss temperature is much rougher than an ordering temperature, and can have the wrong sign where couplings compete.", "A coupling's neighbours are the number of such pairs that an atom of its first site has, on average.", "With the same couplings, quantum spins S would have mean-field and Curie–Weiss temperatures (S + 1)/S times as large as these classical ones.", "With a U the couplings and magnons may still be too strong. Classical spins order too low, which can hide that in the temperature.", "The remaining notes are on the crystal's structure and ground state.", "In our tests on oxides of divalent Mn or Ni, the gap in r²SCAN with a U was mostly too narrow, by up to 1.8 eV.", "r²SCAN+U+rVV10 can choose the wrong magnetic order, or give one to a crystal that really has none."], "caution": "Some of these results are doubtful; see the notes after them.", "values": {"curie_temperature_K": null, "mean_field_temperature_K": null, "curie_weiss_temperature_K": -0.065, "model_keeps_the_order": false, "magnon_bandwidth_meV": null, "mean_spins_with_what_they_induce_μB": {"Mn": 5.0}, "chief_couplings": [{"pair": "Mn–Mn", "distance_Å": 5.41, "neighbours": 2, "J_meV": -0.03}, {"pair": "Mn–Mn", "distance_Å": 6.36, "neighbours": 2, "J_meV": 0.02}]}, "structure": {"cell": {"a": 5.408, "b": 6.358, "c": 11.386, "alpha": 101.62, "beta": 93.28, "gamma": 107.26}, "sites": [["Mn", "1a", 0, 0, 0], ["H", "2i", 0.0071, 0.129, 0.7907], ["H", "2i", 0.1216, 0.7161, 0.7126], ["H", "2i", 0.1787, 0.1889, 0.4233], ["H", "2i", 0.2237, 0.689, 0.0455], ["H", "2i", 0.3019, 0.2559, 0.8494], ["H", "2i", 0.2931, 0.0695, 0.5899], ["H", "2i", 0.3487, 0.7621, 0.9327], ["H", "2i", 0.3546, 0.1428, 0.2018], ["H", "2i", 0.3559, 0.3714, 0.1643], ["H", "2i", 0.4427, 0.7355, 0.456], ["C", "2i", 0.0679, 0.6219, 0.6192], ["C", "2i", 0.1009, 0.3243, 0.4578], ["C", "2i", 0.1695, 0.4473, 0.5775], ["C", "2i", 0.3752, 0.7762, 0.2766], ["C", "2i", 0.4451, 0.2344, 0.6196], ["O", "2i", 0.1505, 0.1264, 0.8484], ["O", "2i", 0.1891, 0.7401, 0.9717], ["O", "2i", 0.275, 0.9329, 0.2965], ["O", "2i", 0.3362, 0.4093, 0.6595], ["O", "2i", 0.3493, 0.212, 0.1326], ["O", "2i", 0.34, 0.6341, 0.1771]], "relaxed_in": "r²SCAN+U+rVV10 (U = 1.7 eV on Mn)", "starting_structure": "a measured one from the Crystallography Open Database"}, "ground_state": {"method": "r²SCAN+U+rVV10", "program": "dft", "energy_above_hull_meV_per_atom": 127, "magnetic_order": "ferromagnetic", "kind_of_order_is_decided_in_this_method": false}, "notes_on_the_results": {"notes": ["They are fitted to E = −Σ J e·e over pairs of unit vectors, so a positive J favours parallel spins. There are 4 couplings, out to 11.4 Å, which take in those of longer bonds. Of the couplings, 2 are too small to tell from none, and taken as none. The fit misses the energies by 0.00 meV per spin, where those energies span 0.09 meV per spin. One of the orders lies 0.05 meV per spin below the calculated order.", "All of one atom's couplings add up to: Mn −0.02 meV.", "Cooled in UppASD, the model ends in a spiral or canted state, 0.05 meV per spin below this order. In that state the Mn–Mn pairs at 5.41 Å that are parallel in this order have a mean cosine of −1.00.", "In a classical Monte Carlo (UppASD) the cooled state orders at 0.14 K, against 0.34 K in mean field. Since that state isn't the collinear order that was calculated, neither of its temperatures is given as a value. In one direction its order has next to no stiffness, since its layers or chains are hardly coupled or since couplings cancel, and a lone layer or chain of such spins never quite orders. So the Monte Carlo's figure is only an estimate: the temperature at which the order spreads across the finite sample that was simulated, or across one of its layers. Whether and where the real crystal orders would depend on its anisotropy and on quantum fluctuations, which are left out.", "The remaining notes are on the crystal's structure and ground state.", "Its volume ends 6% smaller than in the measured structure from which it began. The calculation leaves out thermal and zero-point expansion.", "The magnetic order is undecided, since the lowest states are too close to rank with confidence."]}, "run_times": {"this_property": ["r²SCAN+U+rVV10 single point, 14 runs (86 atoms, spin-polarised): from 14 s (18 k-points) to 44 s (16 k-points) on 16 vCPUs (Intel Xeon), summing to 6.0 min.", "UppASD, classical Heisenberg Monte Carlo temperature scan with the model's ground state (1 spin and 2 couplings per cell, supercells of some thousands of spins): 61 s on 16 vCPUs (AMD EPYC).", "Together these used 1.9 vCPU-hours."]}}